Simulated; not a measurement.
{"formula": "TaAgAu2", "space_group": "P4/mmm", "property": "Mössbauer parameters", "of": {"nucleus": "197Au"}, "method": {"name": "r²SCAN", "program": "dft", "known_error": "Those of linear gold(I) were 11 to 38% too small, and those of square-planar gold(III) up to 1.9 mm/s off, most of all where the measured one is near zero."}, "notes": ["Spin–orbit coupling is left out, which can move the gradients at and beside Ta and Au. In our tests it moved some heavy elements' by next to nothing, and Bi's in Bi₂Se₃ by over half.", "The line was fitted to shifts from −1.47 to +2.45 mm/s, so one outside that range may be further off."], "structure": {"cell": {"a": 2.926, "c": 8.108}, "sites": [["Ta", "1a", 0, 0, 0], ["Ag", "1b", 0, 0, 0.5], ["Au", "2h", 0.5, 0.5, 0.2439]], "relaxed_in": "r²SCAN", "starting_structure": "a calculated one from the Alexandria database"}, "values": {"sites": {"Au": {"isomer_shift_mm_per_s": null, "quadrupole_splitting_mm_per_s": -0.53, "Vzz_1e21_V_per_m2": -5.04, "asymmetry": 0, "Vzz_axis": "along c"}}}, "ground_state": {"method": "r²SCAN", "program": "dft", "energy_above_hull_meV_per_atom": 49, "magnetic_order": "none"}, "notes_on_the_results": {"notes": ["The parameters are for atoms at rest. Velocities are for the γ ray of 77.3 keV. The splitting has the sign of eQVzz, for the ground level's tabulated quadrupole moment Q of +547 mb (Stone, IAEA, INDC(NDS)-0833, 2021).", "At Au the isomer shift comes out as +2.91 mm/s.", "By Löwdin's projections in the DFT code, Au's d orbitals hold 9.62 electrons, and dxy + dx²−y² − (dxz + dyz)/2 − dz² is +0.02, with z along the axis of Vzz. These counts move charge from anions to cations, so they compare only between sites with like neighbours, and to about 0.03 electron. A positive imbalance makes Vzz more positive, but uneven p orbitals, which aren't counted, often outweigh it.", "The isomer shift is against a source in Pt, from the density at the nucleus by a straight line that is fitted to the measured shifts of 12 sites. It misses those by nearly a fifth of their range, so the shift isn't given as a value."]}, "run_times": {"this_property": ["r²SCAN single point with electric field gradients (4 atoms, 14,400 k-points): 80 s on 4 vCPUs (Intel Xeon).", "r²SCAN single point with electric field gradients on a coarser k-mesh as a check (4 atoms, 5,488 k-points): 1.9 min on 4 vCPUs (Intel Xeon).", "r²SCAN single point (4 atoms, 3,072 k-points): 23 s on 4 vCPUs (AMD EPYC).", "Together these used 14 vCPU-minutes."]}}